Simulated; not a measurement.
{"formula": "KFeCl4", "space_group": "Pnna", "property": "effective masses", "method": {"name": "r²SCAN+U+rVV10 without spin–orbit coupling or phonons, as the bare bands' conductivity masses, averaged over each edge's carriers at 300 K", "program": "The DFT code and BoltzTraP2 26.3.1"}, "notes": ["A carrier's mass is the harmonic mean over directions.", "The distance to the next band is the least at one k-point, among the states within 0.1 eV of the edge.", "The moments are held in their order, which a real crystal may have lost at 300 K. Another order, even of nearly the same energy, can halve or double a heavy mass.", "Values are capped at 50 mₑ. A heavier mass is only rough, and the interpolation's noise can make it far too light.", "These masses can depend strongly on the U, and with the same U two codes differed by a quarter in one of our tests. Real carriers in such a crystal may hop as small polarons, which are left out.", "Coordinates of k are in the reciprocal axes of the conventional cell.", "The remaining notes are on the crystal's structure and ground state.", "In our tests on five chlorides and bromides, the gap in r²SCAN with a U was up to 1.5 eV too narrow.", "r²SCAN+U+rVV10 can choose the wrong magnetic order, or give one to a crystal that really has none."], "caution": "Some of these results are doubtful; see the notes after them.", "values": {"electron_mass_mₑ": "over 50", "electron_masses_by_direction_mₑ": {"along b": "over 50", "along a": "over 50", "along c": "over 50"}, "electron_density_of_states_mass_mₑ": 32, "effective_density_of_conduction_states_at_300_K_per_cm3": 4.4e+21, "conduction_bottom_at": "Γ", "distance_to_the_next_conduction_band_of_its_spin_eV": 0.0, "hole_mass_mₑ": 13, "hole_masses_by_direction_mₑ": {"along b": 8.8, "along c": 16, "along a": 19}, "hole_density_of_states_mass_mₑ": 9.8, "effective_density_of_valence_states_at_300_K_per_cm3": 7.7e+20, "valence_top_at": "zone-boundary point k = (0.5, 0, 0)", "distance_to_the_next_valence_band_of_its_spin_eV": 0.0}, "structure": {"cell": {"a": 7.296, "b": 9.642, "c": 9.531}, "sites": [["K", "4d", 0.1787, 0.25, 0.25], ["Fe", "4c", 0.25, 0, 0.6838], ["Cl", "8e", 0.0086, 0.0455, 0.8165], ["Cl", "8e", 0.1675, 0.679, 0.9468]], "relaxed_in": "r²SCAN+U+rVV10 (U = 2.5 eV on Fe)", "starting_structure": "a calculated one from the Materials Project"}, "ground_state": {"method": "r²SCAN+U+rVV10", "program": "dft", "energy_above_hull_meV_per_atom": 0, "magnetic_order": "antiferromagnetic"}, "notes_on_the_results": {"notes": ["Electrons, whose edge lies at Γ: 60 mₑ along b, 120 along a and 250 along c, with a harmonic mean of 100. Their density-of-states mass, with all bands and valleys, is 31.5 mₑ. At the edge's own wavevector, the next band of its spin lies 0.01 eV higher. Among the states within 0.1 eV of the edge, that vertical distance falls to zero.", "The remaining notes are on the crystal's structure and ground state.", "The crystal's relaxation began in space group P2_1 with 24 atoms in the primitive cell, and ended within 0.03 Å of the higher symmetry of space group Pnna."], "on_the_method": {"known_error": "We have no test on magnets or on bands as narrow as its electrons' and holes', whose masses depend strongly on the functional and the U, and whose real carriers often hop as small polarons."}}, "run_times": {"this_property": ["r²SCAN+U+rVV10 single point with band energies, 6 runs (24 atoms, 54 k-points, spin-polarised): from 25 s (bands at 1 k-point) to 5.5 min (bands at 320 k-points) on 16 vCPUs (AMD EPYC), summing to 17 min.", "BoltzTraP2, band interpolation and Boltzmann transport (24 atoms, 44 bands, 283 irreducible k-points): 8 s on 4 vCPUs (AMD EPYC).", "Together these used 4.5 vCPU-hours."]}}